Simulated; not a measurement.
{"formula": "YNi2Cu4", "space_group": "I4/mmm", "property": "electric field gradients and quadrupole couplings", "method": {"name": "r²SCAN", "program": "our DFT code", "known_error": "In our tests on 74 crystals, 83 quadrupole couplings of various elements lay typically 10% from the measured ones, and within 25% four times in five, though small ones can be far off."}, "notes": ["The gradients are for atoms at rest. Vzz is the tensor's principal value of largest size. A coupling is the size of eQVzz/h, for the isotope's tabulated quadrupole moment Q (Stone, IAEA, INDC(NDS)-0833, 2021).", "The gradient at Ni is less sure than the known error says. In our repeats of gradients over 0.3 × 10²¹ V/m² that passed our other checks, our DFT code's and VASP's sizes differed by over a quarter at 17 of 48 sites of Ni and 12 of 44 of Ir, against 4% of all others."], "caution": "Some of these results are doubtful; see the notes after them.", "structure": {"cell": {"a": 6.223, "c": 4.808}, "sites": [["Y", "2a", 0, 0, 0], ["Ni", "4d", 0, 0.5, 0.25], ["Cu", "8h", 0.3062, 0.3062, 0]], "relaxed_in": "r²SCAN", "starting_structure": "a calculated one from the Alexandria database"}, "values": {"sites": {"Y": {"Vzz_1e21_V_per_m2": -0.81, "asymmetry": 0.0}, "Ni": {"Vzz_1e21_V_per_m2": -0.95, "asymmetry": 0.0, "isotope": "61Ni", "quadrupole_coupling_size_MHz": 3.72, "highest_NQR_line_MHz": 1.86}, "Cu": {"Vzz_1e21_V_per_m2": 4.53, "asymmetry": 0.93, "Vzz_axis": "at right angles to c (towards a neighbouring Y)", "isotope": "63Cu", "quadrupole_coupling_size_MHz": 24.1, "highest_NQR_line_MHz": 13.7}}}, "ground_state": {"method": "r²SCAN", "program": "our DFT code", "energy_above_hull_meV_per_atom": 69, "magnetic_order": "none"}, "notes_on_the_results": {"notes": ["By Löwdin's projections, Cu's d orbitals hold 9.74 electrons, and dxy + dx²−y² − (dxz + dyz)/2 − dz² is 0.00, with z along the axis of Vzz. These counts move charge from anions to cations, so they compare only between sites with like neighbours, and to about 0.03 electron. A positive imbalance makes Vzz more positive, but uneven p orbitals, which aren't counted, often outweigh it.", "At Y and Ni, a coarser mesh of k-points may change the gradient by up to a quarter, or by 0.04 × 10²¹ V/m² where it is small.", "Where the asymmetry is near 1, Vzz's sign and axis say little."]}, "run_times": {"this_property": ["Our DFT code, r²SCAN single point with electric field gradients (7 atoms, 17×17×17 k-mesh): 25 s on 16 vCPUs (AMD EPYC).", "Our DFT code, r²SCAN single point with electric field gradients (7 atoms, 13×13×13 k-mesh): 24 s on 4 vCPUs (AMD EPYC).", "Our DFT code, r²SCAN single point (7 atoms, 10×10×10 k-mesh): 34 s on 4 vCPUs (AMD EPYC).", "Together these used 11 vCPU-minutes."]}}